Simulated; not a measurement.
{"formula": "RbLiMgO2", "space_group": "C2/m", "property": "effective masses", "method": {"name": "r²SCAN without spin–orbit coupling or phonons, as the bare bands' conductivity masses, averaged over each edge's carriers at 300 K", "program": "The DFT code and BoltzTraP2 26.3.1", "known_error": "We have no test on bands as narrow as its holes', whose masses depend strongly on the functional, and whose real carriers often hop as small polarons, while in our tests the electrons' masses of 12 semiconductors were 8% off HSE06's."}, "notes": ["A carrier's mass is the harmonic mean over directions.", "The distance to the next band is the least at one k-point, among the states within 0.1 eV of the edge.", "Coordinates of k are in the reciprocal axes of the conventional cell.", "The remaining notes are on the crystal's structure and ground state.", "The gap in r²SCAN is typically 20 to 30% too narrow, by our tests."], "caution": "Some of these results are doubtful; see the notes after them.", "values": {"electron_mass_mₑ": 0.43, "electron_masses_by_direction_mₑ": {"at 10° from [10−1]": 0.41, "along b": 0.43, "at 5° from [101]": 0.47}, "electron_density_of_states_mass_mₑ": 0.43, "effective_density_of_conduction_states_at_300_K_per_cm3": 7e+18, "conduction_bottom_at": "Γ", "distance_to_the_next_conduction_band_eV": 1.63, "hole_mass_mₑ": 6.0, "hole_masses_by_direction_mₑ": {"at 11° from the normal to the ab plane": 4.0, "at 11° from a": 7.3, "along b": 8.6}, "hole_density_of_states_mass_mₑ": 13, "effective_density_of_valence_states_at_300_K_per_cm3": 1.2e+21, "valence_top_at": "near k = (0.01, 0.33, −0.5)", "distance_to_the_next_valence_band_eV": 0.0}, "structure": {"cell": {"a": 10.89, "b": 3.391, "c": 8.485, "beta": 117.55}, "sites": [["Rb", "4i", 0.1648, 1, 0.1322], ["Li", "4i", 0.3339, 1, 0.5468], ["Mg", "4i", 0.0344, 1, 0.6714], ["O", "4i", 0.1524, 1, 0.5497], ["O", "4i", 0.4685, 1, 0.2113]], "relaxed_in": "r²SCAN", "starting_structure": "a calculated one from the Open Quantum Materials Database"}, "ground_state": {"method": "r²SCAN", "program": "dft", "energy_above_hull_meV_per_atom": 3, "magnetic_order": "none"}, "notes_on_the_results": {"notes": ["HSE06 puts the valence top near k = (0.43, 0.04, −0.06), so the holes' masses may differ from these.", "The remaining notes are on the crystal's structure and ground state.", "The crystal's relaxation began in space group P-1 with 10 atoms in the primitive cell, and ended within 0.03 Å of the higher symmetry of space group C2/m."]}, "run_times": {"this_property": ["r²SCAN single point with band energies, 5 runs (10 atoms, 80 k-points): from 4 s (bands at 226 k-points) to 6 s (bands at 320 k-points) on 16 vCPUs (AMD EPYC), summing to 26 s.", "r²SCAN single point with band energies (10 atoms, 80 k-points, bands at 1 k-point): 5 s on 4 vCPUs (AMD EPYC).", "BoltzTraP2, band interpolation and Boltzmann transport (10 atoms, 7 bands, 752 irreducible k-points): 19 s on 4 vCPUs (Intel Xeon).", "Together these used 8.5 vCPU-minutes."]}}